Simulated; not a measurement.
{"formula": "LaYPt4Sn2", "space_group": "P-6m2", "property": "electric field gradients and quadrupole couplings", "method": {"name": "r²SCAN", "program": "dft", "known_error": "These runs use's own PAW data, which differ from the ground state's."}, "notes": ["The gradients are for atoms at rest. Vzz is the tensor's principal value of largest size. A coupling is the size of eQVzz/h, for the isotope's tabulated quadrupole moment Q (Stone, IAEA, INDC(NDS)-0833, 2021). A site's number counts its element's sites in the structure's order.", "Spin–orbit coupling is left out, which can move the gradients at and beside Pt and Sn. In our tests it moved some heavy elements' by next to nothing, and Bi's in Bi₂Se₃ by over half."], "caution": "Some of these results are doubtful; see the notes after them.", "structure": {"cell": {"a": 4.569, "c": 9.356}, "sites": [["La", "1a", 0, 0, 0], ["Y", "1d", "1/3", "2/3", 0.5], ["Pt", "2g", 0, 0, 0.344], ["Pt", "2h", "1/3", "2/3", 0.1762], ["Sn", "2i", "2/3", "1/3", 0.2595]], "relaxed_in": "r²SCAN", "starting_structure": "a calculated one from the Open Quantum Materials Database"}, "values": {"sites": {"La": {"Vzz_1e21_V_per_m2": -7.26, "asymmetry": 0.0, "isotope": "139La", "quadrupole_coupling_size_MHz": 36.2, "highest_NQR_line_MHz": 7.75}, "Y": {"Vzz_1e21_V_per_m2": -3.81, "asymmetry": 0.0}, "Pt1": {"Vzz_1e21_V_per_m2": -6.07, "asymmetry": 0.0, "Vzz_axis": "along c (towards a neighbouring Pt)"}, "Pt2": {"Vzz_1e21_V_per_m2": 3.86, "asymmetry": 0.0, "Vzz_axis": "along c (towards a neighbouring Y)"}, "Sn": {"Vzz_1e21_V_per_m2": 15.5, "asymmetry": 0.0}}}, "ground_state": {"method": "r²SCAN", "program": "dft", "energy_above_hull_meV_per_atom": 39, "magnetic_order": "none"}, "notes_on_the_results": {"notes": ["At Pt2, a coarser mesh of k-points changes the gradient by 9%.", "By Löwdin's projections in the DFT code, Pt1's d orbitals hold 9.07 electrons, and dxy + dx²−y² − (dxz + dyz)/2 − dz² is −0.08, with z along the axis of Vzz; Pt2's d orbitals hold 9.05 electrons, and dxy + dx²−y² − (dxz + dyz)/2 − dz² is −0.08, with z along the axis of Vzz. These counts move charge from anions to cations, so they compare only between sites with like neighbours, and to about 0.03 electron. A positive imbalance makes Vzz more positive, but uneven p orbitals, which aren't counted, often outweigh it.", "The gradient at Pt1 and Pt2 is what is left of large parts that cancel.", "At La, Y and Sn, a coarser mesh of k-points may change the gradient by up to a quarter, or by 0.04 × 10²¹ V/m² where it is small.", "We haven't compared a gradient at Pt1 and Pt2 with measurement, so the known error doesn't cover it."]}, "run_times": {"this_property": ["r²SCAN single point with electric field gradients (8 atoms, 2,916 k-points): 3.5 min on 4 vCPUs (Intel Xeon).", "r²SCAN single point with electric field gradients on a coarser k-mesh as a check (8 atoms, 1,372 k-points): 49 s on 4 vCPUs (Intel Xeon).", "r²SCAN single point (8 atoms, 726 k-points): 33 s on 4 vCPUs (AMD EPYC).", "Together these used 20 vCPU-minutes."]}}